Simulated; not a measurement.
{"series": "decomposition of an adsorbed fragment, as the crystal changes (reaction: SiH₃* → SiH₂* + H*; face: (001)-2×1; cover of the other sites: none; site: the two atoms of one dimer; other atom's group: H)", "what_changes": "the crystal", "about": "These values are gathered from the members' own records, and the series may have further members that aren't given here. A pair of members is compared in the methods that have both. The methods disagree on it if two put it in opposite orders, each by more than any stated margin, and it's otherwise too close to tell if one is within that margin. Signs are counted likewise. A percentage is null where the mean size is within the margin. Agreement between methods doesn't show that they're right.", "quantities": [{"quantity": "the barrier from the lowest earlier minimum on the surface to the saddle, in eV", "methods_and_checks": ["Plane-wave PAW DFT on slabs in the DFT code, with no zero-point terms. A learned potential proposed the structures, r²SCAN+rVV10 converged them, and any other method is a single point on those. This sort of step missed our check against measurements. Against a barrier that we estimated from the measured lifetime of SiH₃ on Si(001) and an assumed prefactor, with zero-point terms added and the lowest of our mechanisms, r²SCAN+rVV10 was 0.34 eV too low (36% of its size). On the same structures the error was 0.34 eV (37%) in HSE06-D3(BJ), 0.53 eV (56%) in rev-vdW-DF2, 0.40 eV (43%) in RPBE. RPBE has no dispersion term, so can put a state that dispersion binds, as it does a large adsorbed molecule, far too high. The methods' agreement is therefore also counted without it."], "members": [{"member": "Ge, at the two atoms of one dimer (Ge–SiH₃ and Ge–H)", "note": "Its own record lists a doubt.", "r²SCAN+rVV10": 1.3, "HSE06-D3(BJ)": 1.41, "rev-vdW-DF2": 1.37, "RPBE": 1.51}, {"member": "Si, at the two atoms of one dimer (Si–SiH₃ and Si–H)", "note": "Its own record lists a doubt. In one of its states a bare dimer is flat, and the methods disagree on what that costs.", "r²SCAN+rVV10": 0.84, "HSE06-D3(BJ)": 0.94, "rev-vdW-DF2": 0.98, "RPBE": 1.14}], "agreement": {"margin": 0.03, "all methods but RPBE": {"on_each_member's_sign": {"agree": 2, "disagree": 0}, "on_each_pair's_order": {"agree": 1, "disagree": 0}}, "all methods": {"on_each_member's_sign": {"agree": 2, "disagree": 0}, "on_each_pair's_order": {"agree": 1, "disagree": 0}}, "HSE06-D3(BJ) against r²SCAN+rVV10": {"on_each_member's_sign": {"agree": 2, "disagree": 0}, "on_each_pair's_order": {"agree": 1, "disagree": 0}, "mean_difference": 0.105, "mean_absolute_difference_as_percent_of_the_mean_size": 9.8, "mean_absolute_difference_in_changes_between_members_as_percent_of_their_mean_size": 2.2}, "rev-vdW-DF2 against r²SCAN+rVV10": {"on_each_member's_sign": {"agree": 2, "disagree": 0}, "on_each_pair's_order": {"agree": 1, "disagree": 0}, "mean_difference": 0.105, "mean_absolute_difference_as_percent_of_the_mean_size": 9.8, "mean_absolute_difference_in_changes_between_members_as_percent_of_their_mean_size": 15.2}, "RPBE against r²SCAN+rVV10": {"on_each_member's_sign": {"agree": 2, "disagree": 0}, "on_each_pair's_order": {"agree": 1, "disagree": 0}, "mean_difference": 0.255, "mean_absolute_difference_as_percent_of_the_mean_size": 23.8, "mean_absolute_difference_in_changes_between_members_as_percent_of_their_mean_size": 19.6}}}, {"quantity": "the largest rise on the whole way from the reactants to the products, any desorption included, in eV", "methods_and_checks": ["Plane-wave PAW DFT on slabs in the DFT code, with no zero-point terms. A learned potential proposed the structures, r²SCAN+rVV10 converged them, and any other method is a single point on those. This sort of step missed our check against measurements. Against a barrier that we estimated from the measured lifetime of SiH₃ on Si(001) and an assumed prefactor, with zero-point terms added and the lowest of our mechanisms, r²SCAN+rVV10 was 0.34 eV too low (36% of its size). On the same structures the error was 0.34 eV (37%) in HSE06-D3(BJ), 0.53 eV (56%) in rev-vdW-DF2, 0.40 eV (43%) in RPBE. RPBE has no dispersion term, so can put a state that dispersion binds, as it does a large adsorbed molecule, far too high. The methods' agreement is therefore also counted without it."], "members": [{"member": "Ge, at the two atoms of one dimer (Ge–SiH₃ and Ge–H)", "note": "Its own record lists a doubt.", "r²SCAN+rVV10": 1.3, "HSE06-D3(BJ)": 1.41, "rev-vdW-DF2": 1.37, "RPBE": 1.51}, {"member": "Si, at the two atoms of one dimer (Si–SiH₃ and Si–H)", "note": "Its own record lists a doubt. In one of its states a bare dimer is flat, and the methods disagree on what that costs.", "r²SCAN+rVV10": 0.84, "HSE06-D3(BJ)": 0.94, "rev-vdW-DF2": 0.98, "RPBE": 1.14}], "agreement": {"margin": 0.03, "all methods but RPBE": {"on_each_member's_sign": {"agree": 2, "disagree": 0}, "on_each_pair's_order": {"agree": 1, "disagree": 0}}, "all methods": {"on_each_member's_sign": {"agree": 2, "disagree": 0}, "on_each_pair's_order": {"agree": 1, "disagree": 0}}, "HSE06-D3(BJ) against r²SCAN+rVV10": {"on_each_member's_sign": {"agree": 2, "disagree": 0}, "on_each_pair's_order": {"agree": 1, "disagree": 0}, "mean_difference": 0.105, "mean_absolute_difference_as_percent_of_the_mean_size": 9.8, "mean_absolute_difference_in_changes_between_members_as_percent_of_their_mean_size": 2.2}, "rev-vdW-DF2 against r²SCAN+rVV10": {"on_each_member's_sign": {"agree": 2, "disagree": 0}, "on_each_pair's_order": {"agree": 1, "disagree": 0}, "mean_difference": 0.105, "mean_absolute_difference_as_percent_of_the_mean_size": 9.8, "mean_absolute_difference_in_changes_between_members_as_percent_of_their_mean_size": 15.2}, "RPBE against r²SCAN+rVV10": {"on_each_member's_sign": {"agree": 2, "disagree": 0}, "on_each_pair's_order": {"agree": 1, "disagree": 0}, "mean_difference": 0.255, "mean_absolute_difference_as_percent_of_the_mean_size": 23.8, "mean_absolute_difference_in_changes_between_members_as_percent_of_their_mean_size": 19.6}}}, {"quantity": "the reaction energy, in eV", "methods_and_checks": ["Plane-wave PAW DFT on slabs in the DFT code, with no zero-point terms. A learned potential proposed the structures, r²SCAN+rVV10 converged them, and any other method is a single point on those. This sort of step missed our check against measurements. Against a barrier that we estimated from the measured lifetime of SiH₃ on Si(001) and an assumed prefactor, with zero-point terms added and the lowest of our mechanisms, r²SCAN+rVV10 was 0.34 eV too low (36% of its size). On the same structures the error was 0.34 eV (37%) in HSE06-D3(BJ), 0.53 eV (56%) in rev-vdW-DF2, 0.40 eV (43%) in RPBE. RPBE has no dispersion term, so can put a state that dispersion binds, as it does a large adsorbed molecule, far too high. The methods' agreement is therefore also counted without it."], "members": [{"member": "Ge, at the two atoms of one dimer (Ge–SiH₃ and Ge–H)", "note": "Its own record lists a doubt.", "r²SCAN+rVV10": -0.24, "HSE06-D3(BJ)": -0.17, "rev-vdW-DF2": -0.04, "RPBE": 0.05}, {"member": "Si, at the two atoms of one dimer (Si–SiH₃ and Si–H)", "note": "Its own record lists a doubt. In one of its states a bare dimer is flat, and the methods disagree on what that costs.", "r²SCAN+rVV10": -0.9, "HSE06-D3(BJ)": -0.84, "rev-vdW-DF2": -0.76, "RPBE": -0.67}], "agreement": {"margin": 0.03, "all methods but RPBE": {"on_each_member's_sign": {"agree": 2, "disagree": 0}, "on_each_pair's_order": {"agree": 1, "disagree": 0}}, "all methods": {"on_each_member's_sign": {"agree": 1, "disagree": 1}, "on_each_pair's_order": {"agree": 1, "disagree": 0}}, "HSE06-D3(BJ) against r²SCAN+rVV10": {"on_each_member's_sign": {"agree": 2, "disagree": 0}, "on_each_pair's_order": {"agree": 1, "disagree": 0}, "mean_difference": 0.065, "mean_absolute_difference_as_percent_of_the_mean_size": 11.4, "mean_absolute_difference_in_changes_between_members_as_percent_of_their_mean_size": 1.5}, "rev-vdW-DF2 against r²SCAN+rVV10": {"on_each_member's_sign": {"agree": 2, "disagree": 0}, "on_each_pair's_order": {"agree": 1, "disagree": 0}, "mean_difference": 0.17, "mean_absolute_difference_as_percent_of_the_mean_size": 29.8, "mean_absolute_difference_in_changes_between_members_as_percent_of_their_mean_size": 9.1}, "RPBE against r²SCAN+rVV10": {"on_each_member's_sign": {"agree": 1, "disagree": 1}, "on_each_pair's_order": {"agree": 1, "disagree": 0}, "mean_difference": 0.26, "mean_absolute_difference_as_percent_of_the_mean_size": 45.6, "mean_absolute_difference_in_changes_between_members_as_percent_of_their_mean_size": 9.1}}}]}